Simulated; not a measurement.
{"series": "On fluorides and fluorinated surfaces, a metal atom takes as many CF₃COO as its valence", "what_changes": "the surface", "about": "These values are gathered from the members' own records, and the series may have further members that aren't given here. A pair of members is compared in the methods that have both. The methods disagree on it if two put it in opposite orders, each by more than any stated margin, and it's otherwise too close to tell if one is within that margin. Signs are counted likewise. A percentage is null where the mean size is within the margin. Agreement between methods doesn't show that they're right.", "quantities": [{"quantity": "the energy to take up the last ligand from its acid, in eV", "methods_and_checks": ["A model of a step in thermal atomic layer etching. Materials and reagents are varied systematically, so this pair needn't be a known or workable etch. Each value is the energy of its equation's right side less the left, so a large positive one is a very unfavourable step. What isn't in square brackets is a gas. Each gas is the one written molecule, though some would condense or form dimers, as those of Al and Ga do strongly. Plane-wave PAW DFT, with no zero-point terms. Learned potentials proposed the structures, r²SCAN+rVV10 converged them, and any other method is a single point on those. RPBE has no dispersion term, so can put a state that dispersion binds, as it does a large adsorbed molecule, far too high. This sort missed our check against the temperatures at which chlorosilanes and TiCl₄ begin to etch fluoride powders, which tests only an order. Over 17 cases, the energy of an atom's whole removal from one flat face in r²SCAN+rVV10 put 28 of 38 like pairs (74%) in the measured order, where the mark was 75% and chance gives 50%. Those cases rest on seven slabs, and no other ligand or sort of surface was tested. With two or more ligands on the atom, one search alone can miss a far lower form. "], "members": [{"member": "GaF₃(01-12) at its fivefold site", "note": "[Ga with 2 CF₃COO] + CF₃COOH → [Ga with 3 CF₃COO] + HF. With 3 CF₃COO, 1 of the surface's own F has gone to a new site, and that state's energy includes this, on which the methods can differ much. By a learned potential, the surface with 3 CF₃COO on its Ga atom and 3 F fewer is metastable by about 1.7 eV.", "r²SCAN+rVV10": 0.52, "HSE06-D3(BJ)": 0.84, "rev-vdW-DF2": 0.71, "RPBE": 1.75, "ωB97M-V": 0.53}, {"member": "HfF₄(100)", "note": "[Hf with 3 CF₃COO] + CF₃COOH → [Hf with 4 CF₃COO] + HF. By a learned potential, the surface with 4 CF₃COO on its Hf atom and 4 F fewer is metastable by about 0.7 eV.", "r²SCAN+rVV10": 0.66, "HSE06-D3(BJ)": 0.9, "rev-vdW-DF2": 0.79, "RPBE": 1.63, "ωB97M-V": 0.57}, {"member": "InF₃(01-12)", "note": "[In with 2 CF₃COO] + CF₃COOH → [In with 3 CF₃COO] + HF. By a learned potential, the surface with 3 CF₃COO on its In atom and 3 F fewer is metastable by about 1.0 eV.", "r²SCAN+rVV10": 0.27, "HSE06-D3(BJ)": 0.56, "rev-vdW-DF2": 0.46, "RPBE": 1.5}, {"member": "LaF₃(0001)", "note": "[La with 2 CF₃COO] + CF₃COOH → [La with 3 CF₃COO] + HF.", "r²SCAN+rVV10": -0.31, "rev-vdW-DF2": -0.18, "RPBE": 0.51, "ωB97M-V": -0.37}, {"member": "LiF(100)", "note": "[surface] + CF₃COOH → [Li with 1 CF₃COO] + HF.", "HSE06-D3(BJ)": 0.19, "rev-vdW-DF2": 0.34, "RPBE": 0.73}, {"member": "MgF₂(110)", "note": "[Mg with 1 CF₃COO] + CF₃COOH → [Mg with 2 CF₃COO] + HF. By a learned potential, the surface with 2 CF₃COO on its Mg atom and 2 F fewer is metastable by about 0.7 eV.", "r²SCAN+rVV10": 0.21, "HSE06-D3(BJ)": 0.2, "rev-vdW-DF2": 0.25, "RPBE": 0.59, "ωB97M-V": 0.15}, {"member": "ScF₃(100) at its fivefold site", "note": "[Sc with 2 CF₃COO] + CF₃COOH → [Sc with 3 CF₃COO] + HF. By a learned potential, the surface with 3 CF₃COO on its Sc atom and 3 F fewer is metastable by about 0.8 eV. Its own record lists a doubt.", "r²SCAN+rVV10": -0.15, "HSE06-D3(BJ)": 0.14, "rev-vdW-DF2": 0.12, "RPBE": 1.06, "ωB97M-V": -0.16}, {"member": "SnF₄(001)", "note": "[Sn with 3 CF₃COO] + CF₃COOH → [Sn with 4 CF₃COO] + HF. With 4 CF₃COO, the Sn atom has moved 3.2 Å from its site, and is already partly removed. By a learned potential, the surface with 3 CF₃COO on its Sn atom and 3 F fewer is metastable by about 0.4 eV.", "r²SCAN+rVV10": 0.13, "HSE06-D3(BJ)": 0.12, "rev-vdW-DF2": 0.52, "RPBE": 1.26, "ωB97M-V": 0.07}, {"member": "SrF₂(111)", "note": "[Sr with 1 CF₃COO] + CF₃COOH → [Sr with 2 CF₃COO] + HF.", "r²SCAN+rVV10": -0.18, "HSE06-D3(BJ)": -0.18, "rev-vdW-DF2": -0.08, "RPBE": 0.45, "ωB97M-V": -0.2}, {"member": "ZnF₂(110)", "note": "[Zn with 1 CF₃COO] + CF₃COOH → [Zn with 2 CF₃COO] + HF. By a learned potential, the surface with 2 CF₃COO on its Zn atom and 2 F fewer is metastable by about 0.5 eV.", "r²SCAN+rVV10": -0.1, "HSE06-D3(BJ)": 0.1, "rev-vdW-DF2": 0.09, "RPBE": 0.96, "ωB97M-V": -0.08}, {"member": "fluorinated monoclinic HfO₂(-111), with 18.3 F per nm²", "note": "[Hf with 3 CF₃COO] + CF₃COOH → [Hf with 4 CF₃COO] + HF. It starts from a rebuilt surface, 1.19 eV below the prepared one in r²SCAN+rVV10, in which the Hf atom has already come out onto the surface, 6.3 Å from its site, and has 6 F as neighbours. An O and an F have also traded sites 8 Å from that atom, which gives 0.2 eV of that gain. With 3 CF₃COO, 1 of the surface's own O has changed site. That state's energy includes this, on which the methods can differ much. With 3 CF₃COO, the Hf atom has moved 5.7 Å from its place in the rebuilt surface. With 4 CF₃COO, 1 of the surface's own O has changed site. That state's energy includes this, on which the methods can differ much. With 4 CF₃COO, the Hf atom has moved 5.6 Å from its place in the rebuilt surface. The whole face can rebuild to a lower form. Its own record lists a doubt.", "r²SCAN+rVV10": -0.54, "rev-vdW-DF2": -0.29, "RPBE": 0.84, "ωB97M-V": -0.63}, {"member": "fluorinated monoclinic ZrO₂(-111), with 18.0 F per nm²", "note": "[Zr with 3 CF₃COO] + CF₃COOH → [Zr with 4 CF₃COO] + HF. It starts from a rebuilt surface, 0.85 eV below the prepared one in r²SCAN+rVV10, in which the Zr atom has already come out onto the surface, 6.4 Å from its site, and has 6 F as neighbours. An O and an F have also traded sites 8 Å from that atom, which gives 0.2 eV of that gain. With 3 CF₃COO, 1 of the surface's own O has changed site. That state's energy includes this, on which the methods can differ much. With 3 CF₃COO, the Zr atom has moved 5.8 Å from its place in the rebuilt surface. With 4 CF₃COO, 1 of the surface's own O has changed site. That state's energy includes this, on which the methods can differ much. With 4 CF₃COO, the Zr atom has moved 5.7 Å from its place in the rebuilt surface. The whole face can rebuild to a lower form. Its own record lists a doubt.", "r²SCAN+rVV10": -0.51, "rev-vdW-DF2": -0.29, "ωB97M-V": -0.59}, {"member": "fluorinated rutile SnO₂(110), with 9.3 F per nm²", "note": "[Sn with 3 CF₃COO] + CF₃COOH → [Sn with 4 CF₃COO] + HF. With 4 CF₃COO, 2 of the surface's own O have changed site. That state's energy includes this, on which the methods can differ much. With 4 CF₃COO, the Sn atom has moved 5.9 Å from its site, and is already partly removed. By a learned potential, the surface with 4 CF₃COO on its Sn atom and 4 F fewer is metastable by about 1.7 eV. Its own record lists a doubt.", "r²SCAN+rVV10": 0.66, "HSE06-D3(BJ)": 0.56, "rev-vdW-DF2": 0.75, "RPBE": 0.69}, {"member": "fluorinated wurtzite ZnO(10-10), with 11.9 F per nm²", "note": "[Zn with 1 CF₃COO] + CF₃COOH → [Zn with 2 CF₃COO] + HF. With 1 CF₃COO, 1 of the surface's own O has changed site. That state's energy includes this, on which the methods can differ much. With 1 CF₃COO, the Zn atom has moved 4.9 Å from its site, and is already partly removed. With 2 CF₃COO, 1 of the surface's own O has changed site. That state's energy includes this, on which the methods can differ much. With 2 CF₃COO, the Zn atom has moved 4.3 Å from its site, and is already partly removed. The whole face can rebuild to a lower form.", "r²SCAN+rVV10": -0.65, "HSE06-D3(BJ)": -0.56, "rev-vdW-DF2": -0.58, "RPBE": 0.05, "ωB97M-V": -0.7}, {"member": "fluorinated α-Al₂O₃(0001), with 10.2 F per nm²", "note": "[Al with 2 CF₃COO] + CF₃COOH → [Al with 3 CF₃COO] + HF. It starts from a rebuilt surface, 0.97 eV below the prepared one in r²SCAN+rVV10, in which the Al atom has moved 5.5 Å and has 3 F and 3 O as neighbours. Its own record lists a doubt.", "r²SCAN+rVV10": 0.12, "HSE06-D3(BJ)": 0.23, "RPBE": 0.99, "ωB97M-V": 0.07}, {"member": "fluorinated α-Al₂O₃(0001), with 15.3 F per nm²", "note": "[Al with 2 CF₃COO] + CF₃COOH → [Al with 3 CF₃COO] + HF. With 3 CF₃COO, the Al atom has moved 1.7 Å from its site, and is already partly removed. By a learned potential, the surface with 2 CF₃COO on its Al atom and 2 F fewer is metastable by about 0.7 eV. Its own record lists a doubt.", "r²SCAN+rVV10": -0.44, "HSE06-D3(BJ)": -0.27, "rev-vdW-DF2": -0.45, "RPBE": 0.04, "ωB97M-V": -0.5}, {"member": "fluorinated β-Ga₂O₃(010), with 11.6 F per nm²", "note": "[Ga with 2 CF₃COO] + CF₃COOH → [Ga with 3 CF₃COO] + HF. By a learned potential, the surface with 3 CF₃COO on its Ga atom and 3 F fewer is metastable by about 1.1 eV. The whole face can rebuild to a lower form.", "r²SCAN+rVV10": 0.27, "HSE06-D3(BJ)": 0.41, "rev-vdW-DF2": 0.4, "RPBE": 1.16, "ωB97M-V": 0.23}, {"member": "α-AlF₃(01-12) at its fivefold site", "note": "[Al with 2 CF₃COO] + CF₃COOH → [Al with 3 CF₃COO] + HF. By a learned potential, the surface with 3 CF₃COO on its Al atom and 3 F fewer is metastable by about 2.3 eV.", "r²SCAN+rVV10": 0.94, "HSE06-D3(BJ)": 0.93, "rev-vdW-DF2": 0.95, "RPBE": 1.23, "ωB97M-V": 0.95}, {"member": "α-AlF₃(01-12) at its sixfold site", "note": "[Al with 2 CF₃COO] + CF₃COOH → [Al with 3 CF₃COO] + HF. By a learned potential, the surface with 3 CF₃COO on its Al atom and 3 F fewer is metastable by about 2.0 eV.", "r²SCAN+rVV10": 0.81, "HSE06-D3(BJ)": 1.12, "rev-vdW-DF2": 0.97, "RPBE": 2.01, "ωB97M-V": 0.77}, {"member": "α-AlF₃(01-12) with one added AlF₃ unit", "note": "No reliable value was found."}, {"member": "β-ZrF₄(100)", "note": "[Zr with 3 CF₃COO] + CF₃COOH → [Zr with 4 CF₃COO] + HF. By a learned potential, the surface with 4 CF₃COO on its Zr atom and 4 F fewer is metastable by about 0.6 eV.", "r²SCAN+rVV10": 0.64, "HSE06-D3(BJ)": 0.94, "rev-vdW-DF2": 0.8, "RPBE": 1.65, "ωB97M-V": 0.62}, {"member": "β-ZrF₄(100) with one added ZrF₄ unit", "note": "[Zr with 3 CF₃COO] + CF₃COOH → [Zr with 4 CF₃COO] + HF. It starts from a rebuilt surface, 0.06 eV below the prepared one in r²SCAN+rVV10, in which the Zr atom has 6 F as neighbours. HSE06-D3(BJ), rev-vdW-DF2 and above all RPBE put the prepared surface below the rebuilt one, which shifts their values wherever only one side is rebuilt.", "r²SCAN+rVV10": 0.16, "HSE06-D3(BJ)": 0.27, "rev-vdW-DF2": 0.27, "ωB97M-V": 0.16}]}, {"quantity": "the energy for the atom to leave with its ligands, in eV", "methods_and_checks": ["A model of a step in thermal atomic layer etching. Materials and reagents are varied systematically, so this pair needn't be a known or workable etch. Each value is the energy of its equation's right side less the left, so a large positive one is a very unfavourable step. What isn't in square brackets is a gas. Each gas is the one written molecule, though some would condense or form dimers, as those of Al and Ga do strongly. Plane-wave PAW DFT, with no zero-point terms. Learned potentials proposed the structures, r²SCAN+rVV10 converged them, and any other method is a single point on those. RPBE has no dispersion term, so can put a state that dispersion binds, as it does a large adsorbed molecule, far too high. This sort missed our check against the temperatures at which chlorosilanes and TiCl₄ begin to etch fluoride powders, which tests only an order. Over 17 cases, the energy of an atom's whole removal from one flat face in r²SCAN+rVV10 put 28 of 38 like pairs (74%) in the measured order, where the mark was 75% and chance gives 50%. Those cases rest on seven slabs, and no other ligand or sort of surface was tested. With two or more ligands on the atom, one search alone can miss a far lower form. "], "members": [{"member": "GaF₃(01-12) at its fivefold site", "note": "[Ga with 3 CF₃COO] → [vacancy] + Ga(CF₃COO)₃. With 3 CF₃COO, 1 of the surface's own F has gone to a new site, and that state's energy includes this, on which the methods can differ much. By a learned potential, the surface with 3 CF₃COO on its Ga atom and 3 F fewer is metastable by about 1.7 eV. In r²SCAN+rVV10 the vacancy can heal by 1.1 eV.", "r²SCAN+rVV10": 4.95, "HSE06-D3(BJ)": 3.83, "rev-vdW-DF2": 3.52, "RPBE": -0.13, "ωB97M-V": 4.82}, {"member": "HfF₄(100)", "note": "[Hf with 4 CF₃COO] → [vacancy] + Hf(CF₃COO)₄. By a learned potential, the surface with 4 CF₃COO on its Hf atom and 4 F fewer is metastable by about 0.7 eV.", "r²SCAN+rVV10": 4.82, "HSE06-D3(BJ)": 4.06, "rev-vdW-DF2": 3.44, "RPBE": -0.59, "ωB97M-V": 5.01}, {"member": "InF₃(01-12)", "note": "[In with 3 CF₃COO] → [vacancy] + In(CF₃COO)₃. By a learned potential, the surface with 3 CF₃COO on its In atom and 3 F fewer is metastable by about 1.0 eV.", "r²SCAN+rVV10": 3.98, "HSE06-D3(BJ)": 3.2, "rev-vdW-DF2": 2.79, "RPBE": -0.33, "ωB97M-V": 3.89}, {"member": "LaF₃(0001)", "note": "[La with 3 CF₃COO] → [vacancy] + La(CF₃COO)₃.", "r²SCAN+rVV10": 6.9, "HSE06-D3(BJ)": 6.3, "rev-vdW-DF2": 5.71, "RPBE": 1.78, "ωB97M-V": 7.17}, {"member": "LiF(100)", "note": "[Li with 1 CF₃COO] → [vacancy] + Li(CF₃COO).", "r²SCAN+rVV10": 3.27, "HSE06-D3(BJ)": 3.38, "rev-vdW-DF2": 2.88, "RPBE": 1.96, "ωB97M-V": 3.19}, {"member": "MgF₂(110)", "note": "[Mg with 2 CF₃COO] → [vacancy] + Mg(CF₃COO)₂. By a learned potential, the surface with 2 CF₃COO on its Mg atom and 2 F fewer is metastable by about 0.7 eV. In r²SCAN+rVV10 the vacancy can heal by 1.0 eV.", "r²SCAN+rVV10": 5.51, "HSE06-D3(BJ)": 5.26, "rev-vdW-DF2": 4.75, "RPBE": 2.99, "ωB97M-V": 5.41}, {"member": "ScF₃(100) at its fivefold site", "note": "[Sc with 3 CF₃COO] → [vacancy] + Sc(CF₃COO)₃. By a learned potential, the surface with 3 CF₃COO on its Sc atom and 3 F fewer is metastable by about 0.8 eV. In r²SCAN+rVV10 the vacancy can heal by 0.5 eV. Its own record lists a doubt.", "r²SCAN+rVV10": 5.75, "HSE06-D3(BJ)": 5.79, "rev-vdW-DF2": 5.06, "RPBE": 3.09, "ωB97M-V": 5.86}, {"member": "SnF₄(001)", "note": "[Sn with 4 CF₃COO] → [vacancy] + Sn(CF₃COO)₄. With 4 CF₃COO, the Sn atom has moved 3.2 Å from its site, and is already partly removed. By a learned potential, the surface with 4 CF₃COO on its Sn atom and 4 F fewer is metastable by about 0.4 eV.", "r²SCAN+rVV10": 3.37, "HSE06-D3(BJ)": 2.78, "rev-vdW-DF2": 2.17, "RPBE": -0.6, "ωB97M-V": 3.3}, {"member": "SrF₂(111)", "note": "[Sr with 2 CF₃COO] → [vacancy] + Sr(CF₃COO)₂.", "r²SCAN+rVV10": 6.01, "HSE06-D3(BJ)": 5.89, "rev-vdW-DF2": 5.4, "RPBE": 3.46, "ωB97M-V": 6.05}, {"member": "ZnF₂(110)", "note": "[Zn with 2 CF₃COO] → [vacancy] + Zn(CF₃COO)₂. By a learned potential, the surface with 2 CF₃COO on its Zn atom and 2 F fewer is metastable by about 0.5 eV. In r²SCAN+rVV10 the vacancy can heal by 0.7 eV.", "r²SCAN+rVV10": 4.3, "HSE06-D3(BJ)": 3.59, "rev-vdW-DF2": 3.21, "RPBE": 0.7, "ωB97M-V": 4.13}, {"member": "fluorinated monoclinic HfO₂(-111), with 18.3 F per nm²", "note": "[Hf with 4 CF₃COO] → [vacancy] + Hf(CF₃COO)₄. It starts from a rebuilt surface, 1.19 eV below the prepared one in r²SCAN+rVV10, in which the Hf atom has already come out onto the surface, 6.3 Å from its site, and has 6 F as neighbours. An O and an F have also traded sites 8 Å from that atom, which gives 0.2 eV of that gain. With 4 CF₃COO, 1 of the surface's own O has changed site. That state's energy includes this, on which the methods can differ much. With 4 CF₃COO, the Hf atom has moved 5.6 Å from its place in the rebuilt surface. The whole face can rebuild to a lower form. Its own record lists a doubt.", "r²SCAN+rVV10": 4.98, "HSE06-D3(BJ)": 4.56, "rev-vdW-DF2": 3.77, "RPBE": -0.32, "ωB97M-V": 5.24}, {"member": "fluorinated monoclinic ZrO₂(-111), with 18.0 F per nm²", "note": "[Zr with 4 CF₃COO] → [vacancy] + Zr(CF₃COO)₄. It starts from a rebuilt surface, 0.85 eV below the prepared one in r²SCAN+rVV10, in which the Zr atom has already come out onto the surface, 6.4 Å from its site, and has 6 F as neighbours. An O and an F have also traded sites 8 Å from that atom, which gives 0.2 eV of that gain. With 4 CF₃COO, 1 of the surface's own O has changed site. That state's energy includes this, on which the methods can differ much. With 4 CF₃COO, the Zr atom has moved 5.7 Å from its place in the rebuilt surface. The whole face can rebuild to a lower form. Its own record lists a doubt.", "r²SCAN+rVV10": 4.84, "HSE06-D3(BJ)": 4.56, "rev-vdW-DF2": 3.77, "ωB97M-V": 5.15}, {"member": "fluorinated rutile SnO₂(110), with 9.3 F per nm²", "note": "[Sn with 4 CF₃COO] → [vacancy] + Sn(CF₃COO)₄. With 4 CF₃COO, 2 of the surface's own O have changed site. That state's energy includes this, on which the methods can differ much. With 4 CF₃COO, the Sn atom has moved 5.9 Å from its site, and is already partly removed. By a learned potential, the surface with 4 CF₃COO on its Sn atom and 4 F fewer is metastable by about 1.7 eV. Its own record lists a doubt.", "r²SCAN+rVV10": 4.09, "HSE06-D3(BJ)": 3.97, "rev-vdW-DF2": 3.0, "RPBE": 0.36, "ωB97M-V": 4.34}, {"member": "fluorinated wurtzite ZnO(10-10), with 11.9 F per nm²", "note": "[Zn with 2 CF₃COO] → [vacancy] + Zn(CF₃COO)₂. With 2 CF₃COO, 1 of the surface's own O has changed site. That state's energy includes this, on which the methods can differ much. With 2 CF₃COO, the Zn atom has moved 4.3 Å from its site, and is already partly removed. Around the vacancy, 1 of the surface's own O has changed site. That state's energy includes this, on which the methods can differ much. The whole face can rebuild to a lower form.", "r²SCAN+rVV10": 3.63, "HSE06-D3(BJ)": 3.18, "rev-vdW-DF2": 2.75, "RPBE": 0.66, "ωB97M-V": 3.54}, {"member": "fluorinated α-Al₂O₃(0001), with 10.2 F per nm²", "note": "[Al with 3 CF₃COO] → [vacancy] + Al(CF₃COO)₃. It starts from a rebuilt surface, 0.97 eV below the prepared one in r²SCAN+rVV10, in which the Al atom has moved 5.5 Å and has 3 F and 3 O as neighbours. Its own record lists a doubt.", "r²SCAN+rVV10": 5.31, "HSE06-D3(BJ)": 5.17, "rev-vdW-DF2": 4.64, "RPBE": 2.48, "ωB97M-V": 5.3}, {"member": "fluorinated α-Al₂O₃(0001), with 15.3 F per nm²", "note": "[Al with 3 CF₃COO] → [vacancy] + Al(CF₃COO)₃. With 3 CF₃COO, the Al atom has moved 1.7 Å from its site, and is already partly removed. Its own record lists a doubt.", "r²SCAN+rVV10": 3.45, "HSE06-D3(BJ)": 3.05, "rev-vdW-DF2": 2.7, "RPBE": -0.35, "ωB97M-V": 3.53}, {"member": "fluorinated β-Ga₂O₃(010), with 11.6 F per nm²", "note": "[Ga with 3 CF₃COO] → [vacancy] + Ga(CF₃COO)₃. By a learned potential, the surface with 3 CF₃COO on its Ga atom and 3 F fewer is metastable by about 1.1 eV. In r²SCAN+rVV10 the vacancy can heal by 1.2 eV. The whole face can rebuild to a lower form.", "r²SCAN+rVV10": 5.6, "HSE06-D3(BJ)": 4.87, "rev-vdW-DF2": 4.29, "RPBE": 1.03, "ωB97M-V": 5.65}, {"member": "α-AlF₃(01-12) at its fivefold site", "note": "[Al with 3 CF₃COO] → [vacancy] + Al(CF₃COO)₃. By a learned potential, the surface with 3 CF₃COO on its Al atom and 3 F fewer is metastable by about 2.3 eV. In r²SCAN+rVV10 the vacancy can heal by 0.7 eV.", "r²SCAN+rVV10": 5.52, "HSE06-D3(BJ)": 4.74, "rev-vdW-DF2": 4.46, "RPBE": 1.47, "ωB97M-V": 5.36}, {"member": "α-AlF₃(01-12) at its sixfold site", "note": "[Al with 3 CF₃COO] → [vacancy] + Al(CF₃COO)₃. By a learned potential, the surface with 3 CF₃COO on its Al atom and 3 F fewer is metastable by about 2.0 eV. In r²SCAN+rVV10 the vacancy can heal by 0.8 eV.", "r²SCAN+rVV10": 6.03, "HSE06-D3(BJ)": 5.03, "rev-vdW-DF2": 4.77, "RPBE": 1.19, "ωB97M-V": 5.88}, {"member": "α-AlF₃(01-12) with one added AlF₃ unit", "note": "No reliable value was found."}, {"member": "β-ZrF₄(100)", "note": "[Zr with 4 CF₃COO] → [vacancy] + Zr(CF₃COO)₄. By a learned potential, the surface with 4 CF₃COO on its Zr atom and 4 F fewer is metastable by about 0.6 eV.", "r²SCAN+rVV10": 4.55, "HSE06-D3(BJ)": 3.82, "rev-vdW-DF2": 3.24, "RPBE": -0.81, "ωB97M-V": 4.69}, {"member": "β-ZrF₄(100) with one added ZrF₄ unit", "note": "[Zr with 4 CF₃COO] → [vacancy] + Zr(CF₃COO)₄. It starts from a rebuilt surface, 0.06 eV below the prepared one in r²SCAN+rVV10, in which the Zr atom has 6 F as neighbours. HSE06-D3(BJ), rev-vdW-DF2 and above all RPBE put the prepared surface below the rebuilt one, which shifts their values wherever only one side is rebuilt.", "r²SCAN+rVV10": 3.66, "HSE06-D3(BJ)": 3.13, "rev-vdW-DF2": 2.76, "RPBE": -0.27, "ωB97M-V": 3.79}]}, {"quantity": "the energy of the whole removal from this site, in eV", "methods_and_checks": ["A model of a step in thermal atomic layer etching. Materials and reagents are varied systematically, so this pair needn't be a known or workable etch. Each value is the energy of its equation's right side less the left, so a large positive one is a very unfavourable step. What isn't in square brackets is a gas. Each gas is the one written molecule, though some would condense or form dimers, as those of Al and Ga do strongly. Plane-wave PAW DFT, with no zero-point terms. Learned potentials proposed the structures, r²SCAN+rVV10 converged them, and any other method is a single point on those. RPBE has no dispersion term, so can put a state that dispersion binds, as it does a large adsorbed molecule, far too high. This sort missed our check against the temperatures at which chlorosilanes and TiCl₄ begin to etch fluoride powders, which tests only an order. Over 17 cases, the energy of an atom's whole removal from one flat face in r²SCAN+rVV10 put 28 of 38 like pairs (74%) in the measured order, where the mark was 75% and chance gives 50%. Those cases rest on seven slabs, and no other ligand or sort of surface was tested. With two or more ligands on the atom, one search alone can miss a far lower form. "], "members": [{"member": "GaF₃(01-12) at its fivefold site", "note": "[surface] + 3 CF₃COOH → [vacancy] + Ga(CF₃COO)₃ + 3 HF. In r²SCAN+rVV10 the vacancy can heal by 1.1 eV.", "r²SCAN+rVV10": 4.2, "HSE06-D3(BJ)": 3.8, "rev-vdW-DF2": 3.37, "RPBE": 2.34, "ωB97M-V": 4.08}, {"member": "HfF₄(100)", "note": "[surface] + 4 CF₃COOH → [vacancy] + Hf(CF₃COO)₄ + 4 HF.", "r²SCAN+rVV10": 4.27, "HSE06-D3(BJ)": 3.98, "rev-vdW-DF2": 3.61, "RPBE": 2.54, "ωB97M-V": 4.21}, {"member": "InF₃(01-12)", "note": "[surface] + 3 CF₃COOH → [vacancy] + In(CF₃COO)₃ + 3 HF.", "r²SCAN+rVV10": 3.46, "HSE06-D3(BJ)": 3.14, "rev-vdW-DF2": 2.69, "RPBE": 1.76, "ωB97M-V": 3.38}, {"member": "LaF₃(0001)", "note": "[surface] + 3 CF₃COOH → [vacancy] + La(CF₃COO)₃ + 3 HF.", "r²SCAN+rVV10": 5.94, "HSE06-D3(BJ)": 5.43, "rev-vdW-DF2": 5.12, "RPBE": 3.17, "ωB97M-V": 6.02}, {"member": "LiF(100)", "note": "[surface] + CF₃COOH → [vacancy] + Li(CF₃COO) + HF.", "r²SCAN+rVV10": 3.53, "HSE06-D3(BJ)": 3.57, "rev-vdW-DF2": 3.22, "RPBE": 2.69, "ωB97M-V": 3.45}, {"member": "MgF₂(110)", "note": "[surface] + 2 CF₃COOH → [vacancy] + Mg(CF₃COO)₂ + 2 HF. In r²SCAN+rVV10 the vacancy can heal by 1.0 eV.", "r²SCAN+rVV10": 5.26, "HSE06-D3(BJ)": 5.0, "rev-vdW-DF2": 4.64, "RPBE": 3.69, "ωB97M-V": 5.07}, {"member": "ScF₃(100) at its fivefold site", "note": "[surface] + 3 CF₃COOH → [vacancy] + Sc(CF₃COO)₃ + 3 HF. In r²SCAN+rVV10 the vacancy can heal by 0.5 eV. Its own record lists a doubt.", "r²SCAN+rVV10": 4.65, "HSE06-D3(BJ)": 5.15, "rev-vdW-DF2": 4.61, "RPBE": 4.8, "ωB97M-V": 4.68}, {"member": "SnF₄(001)", "note": "[surface] + 4 CF₃COOH → [vacancy] + Sn(CF₃COO)₄ + 4 HF.", "r²SCAN+rVV10": 4.22, "HSE06-D3(BJ)": 3.95, "rev-vdW-DF2": 3.1, "RPBE": 2.07, "ωB97M-V": 4.11}, {"member": "SrF₂(111)", "note": "[surface] + 2 CF₃COOH → [vacancy] + Sr(CF₃COO)₂ + 2 HF.", "r²SCAN+rVV10": 5.68, "HSE06-D3(BJ)": 5.51, "rev-vdW-DF2": 5.26, "RPBE": 4.24, "ωB97M-V": 5.7}, {"member": "ZnF₂(110)", "note": "[surface] + 2 CF₃COOH → [vacancy] + Zn(CF₃COO)₂ + 2 HF. In r²SCAN+rVV10 the vacancy can heal by 0.7 eV.", "r²SCAN+rVV10": 3.55, "HSE06-D3(BJ)": 3.11, "rev-vdW-DF2": 2.79, "RPBE": 1.68, "ωB97M-V": 3.38}, {"member": "fluorinated monoclinic HfO₂(-111), with 18.3 F per nm²", "note": "[surface] + 4 CF₃COOH → [vacancy] + Hf(CF₃COO)₄ + 4 HF. It starts from a rebuilt surface, 1.19 eV below the prepared one in r²SCAN+rVV10, in which the Hf atom has already come out onto the surface, 6.3 Å from its site, and has 6 F as neighbours. An O and an F have also traded sites 8 Å from that atom, which gives 0.2 eV of that gain. The whole face can rebuild to a lower form. Its own record lists a doubt.", "r²SCAN+rVV10": 3.4, "HSE06-D3(BJ)": 3.34, "rev-vdW-DF2": 3.11, "RPBE": 2.76, "ωB97M-V": 3.39}, {"member": "fluorinated monoclinic ZrO₂(-111), with 18.0 F per nm²", "note": "[surface] + 4 CF₃COOH → [vacancy] + Zr(CF₃COO)₄ + 4 HF. It starts from a rebuilt surface, 0.85 eV below the prepared one in r²SCAN+rVV10, in which the Zr atom has already come out onto the surface, 6.4 Å from its site, and has 6 F as neighbours. An O and an F have also traded sites 8 Å from that atom, which gives 0.2 eV of that gain. The whole face can rebuild to a lower form. Its own record lists a doubt.", "r²SCAN+rVV10": 3.41, "HSE06-D3(BJ)": 3.35, "rev-vdW-DF2": 3.12, "RPBE": 2.74, "ωB97M-V": 3.42}, {"member": "fluorinated rutile SnO₂(110), with 9.3 F per nm²", "note": "[surface] + 4 CF₃COOH → [vacancy] + Sn(CF₃COO)₄ + 4 HF. Its own record lists a doubt.", "r²SCAN+rVV10": 5.61, "HSE06-D3(BJ)": 5.64, "rev-vdW-DF2": 4.52, "RPBE": 3.27, "ωB97M-V": 5.8}, {"member": "fluorinated wurtzite ZnO(10-10), with 11.9 F per nm²", "note": "[surface] + 2 CF₃COOH → [vacancy] + Zn(CF₃COO)₂ + 2 HF. Around the vacancy, 1 of the surface's own O has changed site. That state's energy includes this, on which the methods can differ much. The whole face can rebuild to a lower form.", "r²SCAN+rVV10": 2.28, "HSE06-D3(BJ)": 2.11, "rev-vdW-DF2": 1.91, "RPBE": 1.26, "ωB97M-V": 2.2}, {"member": "fluorinated α-Al₂O₃(0001), with 10.2 F per nm²", "note": "[surface] + 3 CF₃COOH → [vacancy] + Al(CF₃COO)₃ + 3 HF. It starts from a rebuilt surface, 0.97 eV below the prepared one in r²SCAN+rVV10, in which the Al atom has moved 5.5 Å and has 3 F and 3 O as neighbours. Its own record lists a doubt.", "r²SCAN+rVV10": 4.38, "HSE06-D3(BJ)": 4.25, "rev-vdW-DF2": 4.01, "RPBE": 3.34, "ωB97M-V": 4.26}, {"member": "fluorinated α-Al₂O₃(0001), with 15.3 F per nm²", "note": "[surface] + 3 CF₃COOH → [vacancy] + Al(CF₃COO)₃ + 3 HF. Its own record lists a doubt.", "r²SCAN+rVV10": 4.78, "HSE06-D3(BJ)": 4.56, "rev-vdW-DF2": 4.13, "RPBE": 2.92, "ωB97M-V": 4.62}, {"member": "fluorinated β-Ga₂O₃(010), with 11.6 F per nm²", "note": "[surface] + 3 CF₃COOH → [vacancy] + Ga(CF₃COO)₃ + 3 HF. In r²SCAN+rVV10 the vacancy can heal by 1.2 eV. The whole face can rebuild to a lower form.", "r²SCAN+rVV10": 4.41, "HSE06-D3(BJ)": 3.92, "rev-vdW-DF2": 3.62, "RPBE": 2.26, "ωB97M-V": 4.43}, {"member": "α-AlF₃(01-12) at its fivefold site", "note": "[surface] + 3 CF₃COOH → [vacancy] + Al(CF₃COO)₃ + 3 HF. In r²SCAN+rVV10 the vacancy can heal by 0.7 eV.", "r²SCAN+rVV10": 5.62, "HSE06-D3(BJ)": 5.19, "rev-vdW-DF2": 4.88, "RPBE": 3.71, "ωB97M-V": 5.42}, {"member": "α-AlF₃(01-12) at its sixfold site", "note": "[surface] + 3 CF₃COOH → [vacancy] + Al(CF₃COO)₃ + 3 HF. In r²SCAN+rVV10 the vacancy can heal by 0.8 eV.", "r²SCAN+rVV10": 5.68, "HSE06-D3(BJ)": 5.26, "rev-vdW-DF2": 4.93, "RPBE": 3.79, "ωB97M-V": 5.48}, {"member": "α-AlF₃(01-12) with one added AlF₃ unit", "note": "[surface] + 3 CF₃COOH → [vacancy] + Al(CF₃COO)₃ + 3 HF.", "r²SCAN+rVV10": 3.44, "HSE06-D3(BJ)": 3.15, "rev-vdW-DF2": 2.97, "RPBE": 2.29, "ωB97M-V": 3.27}, {"member": "β-ZrF₄(100)", "note": "[surface] + 4 CF₃COOH → [vacancy] + Zr(CF₃COO)₄ + 4 HF.", "r²SCAN+rVV10": 4.2, "HSE06-D3(BJ)": 3.99, "rev-vdW-DF2": 3.59, "RPBE": 2.5, "ωB97M-V": 4.21}, {"member": "β-ZrF₄(100) with one added ZrF₄ unit", "note": "[surface] + 4 CF₃COOH → [vacancy] + Zr(CF₃COO)₄ + 4 HF. It starts from a rebuilt surface, 0.06 eV below the prepared one in r²SCAN+rVV10, in which the Zr atom has 6 F as neighbours. HSE06-D3(BJ), rev-vdW-DF2 and above all RPBE put the prepared surface below the rebuilt one, which shifts their values wherever only one side is rebuilt.", "r²SCAN+rVV10": 2.85, "HSE06-D3(BJ)": 2.43, "rev-vdW-DF2": 2.24, "ωB97M-V": 2.84}]}, {"quantity": "the energy of the whole removal from the bulk crystal, in eV", "methods_and_checks": ["A model of a step in thermal atomic layer etching. Materials and reagents are varied systematically, so this pair needn't be a known or workable etch. Each value is the energy of its equation's right side less the left, so a large positive one is a very unfavourable step. What isn't in square brackets is a gas. Each gas is the one written molecule, though some would condense or form dimers, as those of Al and Ga do strongly. Plane-wave PAW DFT, with no zero-point terms. Learned potentials proposed the structures, r²SCAN+rVV10 converged them, and any other method is a single point on those. RPBE has no dispersion term, so can put a state that dispersion binds, as it does a large adsorbed molecule, far too high. This sort missed our check against the temperatures at which chlorosilanes and TiCl₄ begin to etch fluoride powders, which tests only an order. Over 17 cases, the energy of an atom's whole removal from one flat face in r²SCAN+rVV10 put 28 of 38 like pairs (74%) in the measured order, where the mark was 75% and chance gives 50%. Those cases rest on seven slabs, and no other ligand or sort of surface was tested. With two or more ligands on the atom, one search alone can miss a far lower form. "], "members": [{"member": "GaF₃(01-12) at its fivefold site", "note": "[Ga's share of the crystal] + 3 CF₃COOH → Ga(CF₃COO)₃ + 3 HF. It doesn't depend on the face.", "r²SCAN+rVV10": 2.37, "HSE06-D3(BJ)": 2.1, "rev-vdW-DF2": 1.85, "RPBE": 1.19, "ωB97M-V": 2.28}, {"member": "HfF₄(100)", "note": "[Hf's share of the crystal] + 4 CF₃COOH → Hf(CF₃COO)₄ + 4 HF. It doesn't depend on the face.", "r²SCAN+rVV10": 3.35, "HSE06-D3(BJ)": 3.13, "rev-vdW-DF2": 2.89, "RPBE": 2.22, "ωB97M-V": 3.3}, {"member": "InF₃(01-12)", "note": "[In's share of the crystal] + 3 CF₃COOH → In(CF₃COO)₃ + 3 HF. It doesn't depend on the face.", "r²SCAN+rVV10": 2.27, "HSE06-D3(BJ)": 2.06, "rev-vdW-DF2": 1.78, "RPBE": 1.21, "ωB97M-V": 2.21}, {"member": "LaF₃(0001)", "note": "[La's share of the crystal] + 3 CF₃COOH → La(CF₃COO)₃ + 3 HF. It doesn't depend on the face.", "r²SCAN+rVV10": 4.2, "HSE06-D3(BJ)": 3.97, "rev-vdW-DF2": 3.73, "RPBE": 2.51, "ωB97M-V": 4.26}, {"member": "LiF(100)", "note": "[Li's share of the crystal] + CF₃COOH → Li(CF₃COO) + HF. It doesn't depend on the face.", "r²SCAN+rVV10": 2.37, "HSE06-D3(BJ)": 2.46, "rev-vdW-DF2": 2.16, "RPBE": 1.77, "ωB97M-V": 2.31}, {"member": "MgF₂(110)", "note": "[Mg's share of the crystal] + 2 CF₃COOH → Mg(CF₃COO)₂ + 2 HF. It doesn't depend on the face.", "r²SCAN+rVV10": 3.43, "HSE06-D3(BJ)": 3.28, "rev-vdW-DF2": 3.04, "RPBE": 2.36, "ωB97M-V": 3.29}, {"member": "ScF₃(100) at its fivefold site", "note": "[Sc's share of the crystal] + 3 CF₃COOH → Sc(CF₃COO)₃ + 3 HF. It doesn't depend on the face. Its own record lists a doubt.", "r²SCAN+rVV10": 3.37, "HSE06-D3(BJ)": 3.32, "rev-vdW-DF2": 3.1, "RPBE": 2.7, "ωB97M-V": 3.38}, {"member": "SnF₄(001)", "note": "[Sn's share of the crystal] + 4 CF₃COOH → Sn(CF₃COO)₄ + 4 HF. It doesn't depend on the face.", "r²SCAN+rVV10": 1.79, "HSE06-D3(BJ)": 1.65, "rev-vdW-DF2": 1.29, "RPBE": 0.9, "ωB97M-V": 1.77}, {"member": "SrF₂(111)", "note": "[Sr's share of the crystal] + 2 CF₃COOH → Sr(CF₃COO)₂ + 2 HF. It doesn't depend on the face.", "r²SCAN+rVV10": 3.52, "HSE06-D3(BJ)": 3.44, "rev-vdW-DF2": 3.24, "RPBE": 2.48, "ωB97M-V": 3.46}, {"member": "ZnF₂(110)", "note": "[Zn's share of the crystal] + 2 CF₃COOH → Zn(CF₃COO)₂ + 2 HF. It doesn't depend on the face.", "r²SCAN+rVV10": 2.37, "HSE06-D3(BJ)": 2.1, "rev-vdW-DF2": 1.86, "RPBE": 1.13, "ωB97M-V": 2.25}, {"member": "α-AlF₃(01-12) at its fivefold site", "note": "[Al's share of the crystal] + 3 CF₃COOH → Al(CF₃COO)₃ + 3 HF. It doesn't depend on the face.", "r²SCAN+rVV10": 3.35, "HSE06-D3(BJ)": 3.1, "rev-vdW-DF2": 2.95, "RPBE": 2.29, "ωB97M-V": 3.21}, {"member": "α-AlF₃(01-12) at its sixfold site", "note": "[Al's share of the crystal] + 3 CF₃COOH → Al(CF₃COO)₃ + 3 HF. It doesn't depend on the face.", "r²SCAN+rVV10": 3.35, "HSE06-D3(BJ)": 3.1, "rev-vdW-DF2": 2.95, "RPBE": 2.29, "ωB97M-V": 3.21}, {"member": "α-AlF₃(01-12) with one added AlF₃ unit", "note": "[Al's share of the crystal] + 3 CF₃COOH → Al(CF₃COO)₃ + 3 HF. It doesn't depend on the face.", "r²SCAN+rVV10": 3.35, "HSE06-D3(BJ)": 3.1, "rev-vdW-DF2": 2.95, "RPBE": 2.29, "ωB97M-V": 3.21}, {"member": "β-ZrF₄(100)", "note": "[Zr's share of the crystal] + 4 CF₃COOH → Zr(CF₃COO)₄ + 4 HF. It doesn't depend on the face.", "r²SCAN+rVV10": 3.34, "HSE06-D3(BJ)": 3.18, "rev-vdW-DF2": 2.91, "RPBE": 2.23, "ωB97M-V": 3.34}, {"member": "β-ZrF₄(100) with one added ZrF₄ unit", "note": "[Zr's share of the crystal] + 4 CF₃COOH → Zr(CF₃COO)₄ + 4 HF. It doesn't depend on the face.", "r²SCAN+rVV10": 3.34, "HSE06-D3(BJ)": 3.18, "rev-vdW-DF2": 2.91, "RPBE": 2.23, "ωB97M-V": 3.34}], "agreement": {"margin": 0.03, "all methods but RPBE": {"on_each_member's_sign": {"agree": 15, "disagree": 0}, "on_each_pair's_order": {"agree": 77, "disagree": 12, "too_close_to_tell": 16}}, "all methods": {"on_each_member's_sign": {"agree": 15, "disagree": 0}, "on_each_pair's_order": {"agree": 72, "disagree": 15, "too_close_to_tell": 18}}, "HSE06-D3(BJ) against r²SCAN+rVV10": {"on_each_member's_sign": {"agree": 15, "disagree": 0}, "on_each_pair's_order": {"agree": 80, "disagree": 1, "too_close_to_tell": 24}, "mean_difference": -0.173, "mean_absolute_difference_as_percent_of_the_mean_size": 6.1, "mean_absolute_difference_in_changes_between_members_as_percent_of_their_mean_size": 15.4}, "rev-vdW-DF2 against r²SCAN+rVV10": {"on_each_member's_sign": {"agree": 15, "disagree": 0}, "on_each_pair's_order": {"agree": 80, "disagree": 1, "too_close_to_tell": 24}, "mean_difference": -0.411, "mean_absolute_difference_as_percent_of_the_mean_size": 13.5, "mean_absolute_difference_in_changes_between_members_as_percent_of_their_mean_size": 14.9}, "ωB97M-V against r²SCAN+rVV10": {"on_each_member's_sign": {"agree": 15, "disagree": 0}, "on_each_pair's_order": {"agree": 77, "disagree": 3, "too_close_to_tell": 25}, "mean_difference": -0.0633, "mean_absolute_difference_as_percent_of_the_mean_size": 2.4, "mean_absolute_difference_in_changes_between_members_as_percent_of_their_mean_size": 10.8}, "RPBE against r²SCAN+rVV10": {"on_each_member's_sign": {"agree": 15, "disagree": 0}, "on_each_pair's_order": {"agree": 75, "disagree": 4, "too_close_to_tell": 26}, "mean_difference": -1.06, "mean_absolute_difference_as_percent_of_the_mean_size": 34.9, "mean_absolute_difference_in_changes_between_members_as_percent_of_their_mean_size": 35.8}}}]}